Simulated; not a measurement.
{"material": "Ni(111) on Hf-ended SrHfO₃(101) (orthorhombic perovskite structure)", "family": "metal films on oxides and halides", "design": {"metal": "Ni(111)", "substrate": "SrHfO3(101):Hf"}, "interface": "Ni(111) on Hf-ended SrHfO₃(101) (orthorhombic perovskite structure)", "metal_structure": "fcc", "model": "A clean film on a clean face, at 0 K. It is strained to a common cell with at least six of its atoms to a layer, and never to a smaller one or a multiple of that, even where the two lattices match, so it usually meets the face at many different sites. The work of adhesion is the work to part them, or twice the metal's surface energy if that is less. The contact angle follows from it by the Young–Dupré equation.", "method": "r²SCAN+rVV10 with PAW at 450 eV, in the DFT code. The learned potential PET-MAD searched for the face's reconstruction and the film's placing, and DFT relaxed the lowest that it found, with the ceramic's lower half held and the film's outer layers rigid. There is no dipole correction. Each material's crystal and surface energy, and an insulator's band edges, were calculated once beforehand, and aren't among this design's timed runs.", "check_against_measurements": {"summary": "The work of adhesion was compared with published wetting, mostly read at second hand (Harding 1970, Ogino 1973, Li 1992, Gladkikh 2015, and others). Nearly all is of liquid drops, whose works were divided by 0.78, the median ratio of the liquids' measured tensions to the calculated surface energies. On 46 pairs, changes were 0.73 J/m² off, against 0.84 for predicting none, but changes of substrate alone were no better than predicting none, and Fe, Co and Ni on silica came out about 1 J/m² too low. So the least change is supported only for a change of metal. A single contact angle, fitted to all pairs, does better, at 0.60. Pairs that reacted in the laboratory were left out, though some are allowed here, such as Ti on MgO. The angle was not scored, and the height and the barrier are unchecked. Three pairs that were found later, on Y₂O₃ and BaTiO₃, were missed by 0.4 to 0.6 J/m², and leave those figures nearly as they are. Only 16 of the listed crystals were compared, so the rest are unchecked, as are films of Sb, Bi and compounds.", "properties": {"work of adhesion": {"bar": "missed, with an error in a change of 0.73 J/m² where at most 0.45 was allowed, and 73% of signs right where 80% were needed", "least_change_taken_as_resolved": "0.8 J/m²"}}, "failed": {"a work of adhesion's change between two substrates": "an error in a change of 0.68 J/m², against a bar of 0.45 and 0.60 for predicting no change"}}, "known_limit": "The work to part is the strained film's, while the metal's surface energy is the unstrained one. The contact angle, the cap on the work of adhesion and any interface energy therefore mix the two, and may be biased where the strain changes the film's area by over 5%, as it does in this cell. The size of that bias wasn't calculated.", "warnings": ["This face's ending names its highest atoms, or an ionic crystal's highest cation, which needn't make up its whole outer plane.", "The pair was screened for reactions by a potential with no spin, which can miss this metal's."], "work_of_adhesion_J_per_m2": 1.62, "work_to_part_J_per_m2": 1.62, "work_to_part_before_sides_relax_J_per_m2": 2.23, "work_to_part_by_PET_MAD_J_per_m2": 1.2, "given_back_as_sides_relax_J_per_m2": {"film": 0.28, "ceramic": 0.33}, "contact_angle_degrees": 110, "metal_surface_energy_J_per_m2": 2.47, "ceramic_surface_energy_mean_of_both_faces_J_per_m2": 1.5, "first_layer_above_highest_ceramic_atom_angstrom": 2.15, "first_layer_to_nearest_ceramic_atom": {"Ni–O": {"least_angstrom": 1.94, "mean_angstrom": 2.75, "film_atoms": 28, "film_atoms_near_the_least": 8, "near_means_within_angstrom": 0.35}, "Ni–Hf": {"least_angstrom": 2.7, "mean_angstrom": 3.1, "film_atoms": 28, "film_atoms_near_the_least": 14, "near_means_within_angstrom": 0.35}, "Ni–Sr": {"least_angstrom": 4.12, "mean_angstrom": 4.77, "film_atoms": 28, "film_atoms_near_the_least": 4, "near_means_within_angstrom": 0.35}}, "in_the_top_angstrom_of_a_cell_of_the_bare_face": "8 O and 4 Hf", "area_angstrom2": 132.8, "film_principal_strains": [-0.0414, -0.0493], "angle_as_laid_between_film_shortest_in_plane_bond_and_face_shortest_repeat_degrees": 0.0, "k_mesh": [3, 2, 1], "electron_barrier_with_HSE06_edges_eV": 2.97, "ceramic_HSE06_gap_on_its_mesh_eV": 5.88, "barrier_range_over_the_middle_atoms_eV": 0.18, "barrier_definition": "The bulk's HSE06 conduction edge, lined up on the electrostatic potential at the slab's middle atoms, less the slab's r²SCAN+rVV10 Fermi level. The range is the span of those atoms' line-ups. That span is between single sites of a thin, relaxed slab, and isn't the mean's error. In 173 test designs the innermost atoms alone moved the mean by at most about 0.25 eV.", "bulk_HSE06_and_r2SCAN_edges_seconds_on_16_CPUs": 79, "crystals": ["SrHfO₃ is indexed in Pnma, with a = 5.781 Å, b = 8.139 Å, c = 5.754 Å, as DFT relaxed it. It started from the Materials Project's entry mp-3378, which PET-MAD relaxed first."], "structure_relaxed_by_PET_MAD": {"cell_angstrom": [[0.0, -8.139, 0.0], [16.313, 0.0, 0.0], [0.0, 0.0, 29.786]], "elements": ["O", "O", "O", "O", "O", "O", "O", "O", "Hf", "Hf", "Hf", "Hf", "Hf", "Hf", "Hf", "Hf", "O", "O", "O", "O", "O", "O", "O", "O", "Sr", "Sr", "Sr", "Sr", "O", "O", "O", "O", "O", "O", "O", "O", "Sr", "Sr", "Sr", "Sr", "O", "O", "O", "O", "O", "O", "O", "O", "Hf", "Hf", "Hf", "Hf", "Hf", "Hf", "Hf", "Hf", "O", "O", "O", "O", "O", "O", "O", "O", "Sr", "Sr", "Sr", "Sr", "O", "O", "O", "O", "O", "O", "O", "O", "Sr", "Sr", "Sr", "Sr", "O", "O", "O", "O", "O", "O", "O", "O", "Hf", "Hf", "Hf", "Hf", "Hf", "Hf", "Hf", "Hf", "O", "O", "O", "O", "O", "O", "O", "O", "Sr", "Sr", "Sr", "Sr", "O", "O", "O", "O", "O", "O", "O", "O", "Sr", "Sr", "Sr", "Sr", "Ni", "Ni", "Ni", "Ni", "Ni", "Ni", "Ni", "Ni", "Ni", "Ni", "Ni", "Ni", "Ni", "Ni", "Ni", "Ni", "Ni", "Ni", "Ni", "Ni", "Ni", "Ni", "Ni", "Ni", "Ni", "Ni", "Ni", "Ni", "Ni", "Ni", "Ni", "Ni", "Ni", "Ni", "Ni", "Ni", "Ni", "Ni", "Ni", "Ni", "Ni", "Ni", "Ni", "Ni", "Ni", "Ni", "Ni", "Ni", "Ni", "Ni", "Ni", "Ni", "Ni", "Ni", "Ni", "Ni", "Ni", "Ni", "Ni", "Ni", "Ni", "Ni", "Ni", "Ni", "Ni", "Ni", "Ni", "Ni", "Ni", "Ni", "Ni", "Ni", "Ni", "Ni", "Ni", "Ni", "Ni", "Ni", "Ni", "Ni", "Ni", "Ni", "Ni", "Ni", "Ni", "Ni", "Ni", "Ni", "Ni", "Ni", "Ni", "Ni", "Ni", "Ni", "Ni", "Ni", "Ni", "Ni", "Ni", "Ni", "Ni", "Ni", "Ni", "Ni", "Ni", "Ni", "Ni", "Ni", "Ni", "Ni", "Ni", "Ni"], "positions_angstrom": [[9.981, -2.032, 15.997], [2.132, -2.039, 15.904], [12.29, -4.025, 15.975], [4.085, -4.232, 15.956], [12.292, -8.187, 15.959], [4.088, -7.983, 15.982], [14.346, -6.109, 15.875], [6.453, -6.103, 15.948], [10.178, 0.03, 15.715], [2.009, 0.041, 15.644], [14.377, -8.217, 15.639], [6.192, -8.19, 15.707], [14.368, -3.999, 15.632], [6.193, -4.018, 15.706], [10.178, -4.095, 15.716], [1.999, -4.118, 15.648], [14.322, -2.037, 15.162], [6.092, -2.034, 15.278], [8.184, -0.043, 15.252], [0.038, -0.057, 15.188], [8.186, -4.027, 15.253], [0.031, -4.022, 15.187], [10.189, -6.102, 15.308], [1.966, -6.108, 15.211], [12.219, -6.112, 13.82], [4.045, -6.101, 13.792], [-0.092, -6.108, 13.708], [8.082, -6.103, 13.781], [10.535, -3.759, 13.719], [2.372, -3.759, 13.67], [10.534, -0.304, 13.717], [2.384, -0.312, 13.669], [14.009, -7.822, 13.663], [5.838, -7.829, 13.713], [13.999, -4.392, 13.66], [5.843, -4.378, 13.711], [8.311, -2.034, 13.686], [0.156, -2.037, 13.602], [12.377, -2.031, 13.594], [4.209, -2.041, 13.621], [14.519, -2.035, 11.982], [6.369, -2.034, 12.016], [8.204, -4.352, 11.894], [0.046, -4.339, 11.87], [8.203, -7.857, 11.895], [0.049, -7.874, 11.87], [10.574, -6.103, 11.882], [2.409, -6.104, 11.858], [14.318, -0.01, 11.616], [6.166, -0.01, 11.637], [10.24, -0.002, 11.641], [2.093, -0.005, 11.62], [10.241, -4.067, 11.642], [2.091, -4.066, 11.621], [14.316, -4.062, 11.615], [6.167, -4.06, 11.637], [9.916, -2.034, 11.419], [1.771, -2.035, 11.38], [12.275, -0.282, 11.369], [4.131, -0.277, 11.362], [12.275, -3.787, 11.364], [4.131, -3.792, 11.368], [14.126, -6.105, 11.273], [5.959, -6.104, 11.306], [16.295, -6.105, 9.743], [8.139, -6.105, 9.743], [12.169, -6.105, 9.701], [4.013, -6.105, 9.701], [14.565, -3.755, 9.592], [6.409, -3.755, 9.592], [14.565, -0.316, 9.592], [6.409, -0.316, 9.592], [10.022, -7.838, 9.585], [1.866, -7.838, 9.585], [10.022, -4.372, 9.586], [1.866, -4.372, 9.586], [12.403, -2.035, 9.549], [4.247, -2.035, 9.549], [8.297, -2.035, 9.475], [0.141, -2.035, 9.475], [10.555, -2.035, 7.832], [2.399, -2.035, 7.832], [12.292, -4.447, 7.738], [4.136, -4.447, 7.738], [12.293, -7.763, 7.739], [4.136, -7.763, 7.739], [14.728, -6.105, 7.79], [6.572, -6.105, 7.79], [10.256, -8.119, 7.498], [2.1, -8.119, 7.498], [10.256, -4.092, 7.498], [2.1, -4.092, 7.498], [14.327, -0.013, 7.513], [6.171, -0.013, 7.513], [14.327, -4.058, 7.513], [6.171, -4.058, 7.513], [13.905, -2.035, 7.35], [5.749, -2.035, 7.35], [8.219, -0.373, 7.348], [0.062, -0.373, 7.348], [8.219, -3.698, 7.348], [0.062, -3.698, 7.348], [9.945, -6.105, 7.154], [1.788, -6.105, 7.154], [12.31, -6.105, 5.717], [4.154, -6.105, 5.717], [16.077, -6.105, 5.688], [7.92, -6.105, 5.688], [10.437, -3.724, 5.5], [2.281, -3.724, 5.5], [10.438, -0.348, 5.5], [2.281, -0.348, 5.5], [14.201, -7.808, 5.519], [6.045, -7.808, 5.519], [14.201, -4.402, 5.519], [6.045, -4.402, 5.519], [8.526, -2.035, 5.574], [0.37, -2.035, 5.574], [12.217, -2.036, 5.59], [4.061, -2.036, 5.59], [8.212, -12.224, 18.148], [8.217, -8.15, 18.141], [9.369, -6.102, 18.161], [10.517, -12.201, 18.371], [9.412, -10.177, 17.815], [10.524, -8.126, 18.356], [11.691, -6.083, 18.227], [12.792, -12.192, 17.863], [11.702, -10.161, 18.285], [12.783, -8.134, 17.844], [14.084, -6.09, 17.768], [15.22, -12.188, 18.238], [14.038, -10.169, 18.167], [15.183, -8.122, 18.277], [16.388, -6.081, 18.236], [17.564, -12.189, 18.292], [16.363, -10.15, 18.233], [17.53, -8.121, 18.262], [18.707, -6.098, 18.185], [19.96, -12.216, 17.84], [18.679, -10.162, 17.795], [19.95, -8.11, 17.868], [21.051, -6.09, 18.291], [5.909, -12.199, 18.353], [21.064, -10.153, 18.202], [5.92, -8.127, 18.363], [7.02, -6.106, 17.76], [7.064, -10.171, 18.177], [7.06, -12.928, 20.235], [7.059, -8.853, 20.28], [8.194, -6.812, 20.136], [9.365, -12.924, 20.276], [8.232, -10.882, 20.147], [9.365, -8.858, 20.232], [10.541, -6.797, 20.291], [11.726, -12.926, 20.275], [10.54, -10.86, 20.29], [11.724, -8.841, 20.278], [12.896, -6.834, 20.099], [14.013, -12.937, 20.102], [12.877, -10.91, 20.198], [14.021, -8.852, 20.211], [15.194, -6.791, 20.244], [16.365, -12.907, 20.285], [15.197, -10.878, 20.259], [16.369, -8.838, 20.285], [17.54, -6.806, 20.268], [18.717, -12.92, 20.224], [17.544, -10.858, 20.249], [18.726, -8.865, 20.133], [19.862, -6.838, 20.206], [21.015, -12.91, 20.281], [19.843, -10.905, 20.069], [21.012, -8.856, 20.257], [5.887, -6.791, 20.288], [5.882, -10.866, 20.289], [5.884, -5.469, 22.285], [5.884, -9.539, 22.285], [7.049, -7.504, 22.285], [8.214, -5.469, 22.285], [7.049, -11.574, 22.285], [8.214, -9.539, 22.285], [9.379, -7.504, 22.285], [10.544, -5.469, 22.285], [9.379, -11.574, 22.285], [10.544, -9.539, 22.285], [11.709, -7.504, 22.285], [12.875, -5.469, 22.285], [11.709, -11.574, 22.285], [12.875, -9.539, 22.285], [14.04, -7.504, 22.285], [15.205, -5.469, 22.285], [14.04, -11.574, 22.285], [15.205, -9.539, 22.285], [16.37, -7.504, 22.285], [17.535, -5.469, 22.285], [16.37, -11.574, 22.285], [17.535, -9.539, 22.285], [18.701, -7.504, 22.285], [19.866, -5.469, 22.285], [18.701, -11.574, 22.285], [19.866, -9.539, 22.285], [21.031, -7.504, 22.285], [21.031, -11.574, 22.285], [8.214, -12.252, 24.286], [8.214, -8.182, 24.286], [9.379, -6.147, 24.286], [10.544, -12.252, 24.286], [9.379, -10.217, 24.286], [10.544, -8.182, 24.286], [11.709, -6.147, 24.286], [12.875, -12.252, 24.286], [11.709, -10.217, 24.286], [12.875, -8.182, 24.286], [14.04, -6.147, 24.286], [15.205, -12.252, 24.286], [14.04, -10.217, 24.286], [15.205, -8.182, 24.286], [16.37, -6.147, 24.286], [17.535, -12.252, 24.286], [16.37, -10.217, 24.286], [17.535, -8.182, 24.286], [18.701, -6.147, 24.286], [19.866, -12.252, 24.286], [18.701, -10.217, 24.286], [19.866, -8.182, 24.286], [21.031, -6.147, 24.286], [5.884, -12.252, 24.286], [21.031, -10.217, 24.286], [5.884, -8.182, 24.286], [7.049, -6.147, 24.286], [7.049, -10.217, 24.286]]}, "structure_relaxed_by_DFT": {"cell_angstrom": [[0.0, -8.139, 0.0], [16.313, 0.0, 0.0], [0.0, 0.0, 29.786]], "elements": ["O", "O", "O", "O", "O", "O", "O", "O", "Hf", "Hf", "Hf", "Hf", "Hf", "Hf", "Hf", "Hf", "O", "O", "O", "O", "O", "O", "O", "O", "Sr", "Sr", "Sr", "Sr", "O", "O", "O", "O", "O", "O", "O", "O", "Sr", "Sr", "Sr", "Sr", "O", "O", "O", "O", "O", "O", "O", "O", "Hf", "Hf", "Hf", "Hf", "Hf", "Hf", "Hf", "Hf", "O", "O", "O", "O", "O", "O", "O", "O", "Sr", "Sr", "Sr", "Sr", "O", "O", "O", "O", "O", "O", "O", "O", "Sr", "Sr", "Sr", "Sr", "O", "O", "O", "O", "O", "O", "O", "O", "Hf", "Hf", "Hf", "Hf", "Hf", "Hf", "Hf", "Hf", "O", "O", "O", "O", "O", "O", "O", "O", "Sr", "Sr", "Sr", "Sr", "O", "O", "O", "O", "O", "O", "O", "O", "Sr", "Sr", "Sr", "Sr", "Ni", "Ni", "Ni", "Ni", "Ni", "Ni", "Ni", "Ni", "Ni", "Ni", "Ni", "Ni", "Ni", "Ni", "Ni", "Ni", "Ni", "Ni", "Ni", "Ni", "Ni", "Ni", "Ni", "Ni", "Ni", "Ni", "Ni", "Ni", "Ni", "Ni", "Ni", "Ni", "Ni", "Ni", "Ni", "Ni", "Ni", "Ni", "Ni", "Ni", "Ni", "Ni", "Ni", "Ni", "Ni", "Ni", "Ni", "Ni", "Ni", "Ni", "Ni", "Ni", "Ni", "Ni", "Ni", "Ni", "Ni", "Ni", "Ni", "Ni", "Ni", "Ni", "Ni", "Ni", "Ni", "Ni", "Ni", "Ni", "Ni", "Ni", "Ni", "Ni", "Ni", "Ni", "Ni", "Ni", "Ni", "Ni", "Ni", "Ni", "Ni", "Ni", "Ni", "Ni", "Ni", "Ni", "Ni", "Ni", "Ni", "Ni", "Ni", "Ni", "Ni", "Ni", "Ni", "Ni", "Ni", "Ni", "Ni", "Ni", "Ni", "Ni", "Ni", "Ni", "Ni", "Ni", "Ni", "Ni", "Ni", "Ni", "Ni", "Ni"], "positions_angstrom": [[10.051, -2.038, 15.982], [2.124, -2.036, 15.883], [12.304, -4.055, 15.955], [4.086, -4.229, 15.947], [12.304, -8.169, 15.948], [4.086, -7.99, 15.966], [14.373, -6.106, 15.849], [6.422, -6.108, 15.915], [10.203, 0.016, 15.676], [2.012, 0.029, 15.6], [14.387, -8.202, 15.597], [6.175, -8.187, 15.667], [14.38, -4.01, 15.594], [6.18, -4.027, 15.67], [10.204, -4.091, 15.671], [2.006, -4.102, 15.602], [14.315, -2.036, 15.165], [6.094, -2.038, 15.264], [8.191, -0.054, 15.278], [0.044, -0.056, 15.135], [8.193, -4.024, 15.268], [0.039, -4.019, 15.135], [10.19, -6.108, 15.303], [1.979, -6.106, 15.207], [12.224, -6.108, 13.805], [4.049, -6.102, 13.781], [-0.088, -6.106, 13.687], [8.079, -6.108, 13.778], [10.543, -3.752, 13.702], [2.399, -3.751, 13.652], [10.536, -0.32, 13.704], [2.407, -0.32, 13.652], [13.993, -7.82, 13.648], [5.842, -7.828, 13.698], [13.988, -4.391, 13.647], [5.847, -4.384, 13.698], [8.319, -2.037, 13.677], [0.17, -2.037, 13.573], [12.39, -2.033, 13.574], [4.223, -2.04, 13.586], [14.524, -2.036, 11.98], [6.381, -2.036, 12.012], [8.208, -4.354, 11.897], [0.05, -4.328, 11.869], [8.207, -7.857, 11.897], [0.052, -7.884, 11.87], [10.571, -6.106, 11.883], [2.399, -6.105, 11.863], [14.321, -0.012, 11.602], [6.173, -0.011, 11.62], [10.241, -0.002, 11.624], [2.097, -0.004, 11.604], [10.242, -4.069, 11.624], [2.096, -4.067, 11.604], [14.32, -4.06, 11.601], [6.175, -4.061, 11.621], [9.919, -2.036, 11.416], [1.781, -2.035, 11.38], [12.278, -0.283, 11.369], [4.137, -0.276, 11.363], [12.279, -3.789, 11.364], [4.137, -3.795, 11.367], [14.132, -6.106, 11.286], [5.961, -6.105, 11.312], [16.295, -6.105, 9.743], [8.139, -6.105, 9.743], [12.169, -6.105, 9.701], [4.013, -6.105, 9.701], [14.565, -3.755, 9.592], [6.409, -3.755, 9.592], [14.565, -0.316, 9.592], [6.409, -0.316, 9.592], [10.022, -7.838, 9.585], [1.866, -7.838, 9.585], [10.022, -4.372, 9.586], [1.866, -4.372, 9.586], [12.403, -2.035, 9.549], [4.247, -2.035, 9.549], [8.297, -2.035, 9.475], [0.141, -2.035, 9.475], [10.555, -2.035, 7.832], [2.399, -2.035, 7.832], [12.292, -4.447, 7.738], [4.136, -4.447, 7.738], [12.293, -7.763, 7.739], [4.136, -7.763, 7.739], [14.728, -6.105, 7.79], [6.572, -6.105, 7.79], [10.256, -8.119, 7.498], [2.1, -8.119, 7.498], [10.256, -4.092, 7.498], [2.1, -4.092, 7.498], [14.327, -0.013, 7.513], [6.171, -0.013, 7.513], [14.327, -4.058, 7.513], [6.171, -4.058, 7.513], [13.905, -2.035, 7.35], [5.749, -2.035, 7.35], [8.219, -0.373, 7.348], [0.062, -0.373, 7.348], [8.219, -3.698, 7.348], [0.062, -3.698, 7.348], [9.945, -6.105, 7.154], [1.788, -6.105, 7.154], [12.31, -6.105, 5.717], [4.154, -6.105, 5.717], [16.077, -6.105, 5.688], [7.92, -6.105, 5.688], [10.437, -3.724, 5.5], [2.281, -3.724, 5.5], [10.438, -0.348, 5.5], [2.281, -0.348, 5.5], [14.201, -7.808, 5.519], [6.045, -7.808, 5.519], [14.201, -4.402, 5.519], [6.045, -4.402, 5.519], [8.526, -2.035, 5.574], [0.37, -2.035, 5.574], [12.217, -2.036, 5.59], [4.061, -2.036, 5.59], [8.21, -12.23, 18.156], [8.212, -8.155, 18.14], [9.367, -6.11, 18.17], [10.514, -12.218, 18.357], [9.399, -10.188, 17.819], [10.519, -8.141, 18.358], [11.694, -6.103, 18.214], [12.802, -12.208, 17.881], [11.691, -10.18, 18.257], [12.796, -8.151, 17.869], [14.077, -6.106, 17.773], [15.208, -12.208, 18.251], [14.036, -10.181, 18.182], [15.184, -8.142, 18.273], [16.375, -6.103, 18.236], [17.553, -12.21, 18.28], [16.364, -10.172, 18.234], [17.532, -8.141, 18.263], [18.7, -6.11, 18.189], [19.941, -12.231, 17.868], [18.676, -10.176, 17.805], [19.935, -8.128, 17.89], [21.053, -6.109, 18.267], [5.907, -12.213, 18.352], [21.051, -10.173, 18.206], [5.914, -8.144, 18.352], [7.023, -6.114, 17.764], [7.059, -10.178, 18.192], [7.059, -12.928, 20.241], [7.057, -8.854, 20.28], [8.196, -6.808, 20.138], [9.367, -12.924, 20.278], [8.229, -10.879, 20.157], [9.366, -8.857, 20.24], [10.545, -6.799, 20.291], [11.724, -12.922, 20.26], [10.539, -10.868, 20.274], [11.717, -8.842, 20.264], [12.888, -6.821, 20.095], [14.021, -12.93, 20.119], [12.875, -10.896, 20.185], [14.023, -8.845, 20.214], [15.196, -6.799, 20.236], [16.364, -12.914, 20.281], [15.202, -10.879, 20.268], [16.372, -8.845, 20.282], [17.535, -6.808, 20.271], [18.714, -12.913, 20.218], [17.542, -10.867, 20.238], [18.716, -8.858, 20.135], [19.862, -6.826, 20.193], [21.021, -12.911, 20.266], [19.851, -10.891, 20.088], [21.013, -8.852, 20.254], [5.887, -6.798, 20.272], [5.88, -10.869, 20.291], [5.882, -5.453, 22.293], [5.882, -9.523, 22.293], [7.048, -7.488, 22.293], [8.213, -5.453, 22.293], [7.048, -11.558, 22.293], [8.213, -9.523, 22.293], [9.378, -7.488, 22.293], [10.543, -5.453, 22.293], [9.378, -11.558, 22.293], [10.543, -9.523, 22.293], [11.708, -7.488, 22.293], [12.873, -5.453, 22.293], [11.708, -11.558, 22.293], [12.873, -9.523, 22.293], [14.039, -7.488, 22.293], [15.204, -5.453, 22.293], [14.039, -11.558, 22.293], [15.204, -9.523, 22.293], [16.369, -7.488, 22.293], [17.534, -5.453, 22.293], [16.369, -11.558, 22.293], [17.534, -9.523, 22.293], [18.699, -7.488, 22.293], [19.865, -5.453, 22.293], [18.699, -11.558, 22.293], [19.865, -9.523, 22.293], [21.03, -7.488, 22.293], [21.03, -11.558, 22.293], [8.213, -12.236, 24.294], [8.213, -8.166, 24.294], [9.378, -6.132, 24.294], [10.543, -12.236, 24.294], [9.378, -10.201, 24.294], [10.543, -8.166, 24.294], [11.708, -6.132, 24.294], [12.873, -12.236, 24.294], [11.708, -10.201, 24.294], [12.873, -8.166, 24.294], [14.039, -6.132, 24.294], [15.204, -12.236, 24.294], [14.039, -10.201, 24.294], [15.204, -8.166, 24.294], [16.369, -6.132, 24.294], [17.534, -12.236, 24.294], [16.369, -10.201, 24.294], [17.534, -8.166, 24.294], [18.699, -6.132, 24.294], [19.865, -12.236, 24.294], [18.699, -10.201, 24.294], [19.865, -8.166, 24.294], [21.03, -6.132, 24.294], [5.882, -12.236, 24.294], [21.03, -10.201, 24.294], [5.882, -8.166, 24.294], [7.048, -6.132, 24.294], [7.048, -10.201, 24.294]]}, "run_times": ["search of a film's placings with PET-MAD (232 atoms): 250 s on 16 vCPUs (Intel Xeon).", "r²SCAN+rVV10 relaxation of a slab, 3 runs (112 to 232 atoms): 163 to 3,187 s each on 60 vCPUs (AMD EPYC).", "r²SCAN+rVV10 relaxation of a slab, 2 runs (120 atoms): 187 to 331 s each on 16 vCPUs (AMD EPYC).", "r²SCAN+rVV10 levels of a slab (232 atoms): 476 s on 60 vCPUs (AMD EPYC)."]}